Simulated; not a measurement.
{"formula": "La2NiScSe5", "space_group": "Cmc2_1", "property": "Bader charges", "method": {"name": "r²SCAN, with Bader's analysis of the density", "program": "our DFT code", "known_error": "In our tests on over 100 crystals, our DFT code's and VASP's mean charges of an element differed by 0.01 e in the median, and by about 0.3 e at most, in perchlorates, where our DFT code's match a calculation with all the electrons."}, "notes": ["Sites are numbered by element in the order of the structure's list, and are given only where an element's atoms differ by 0.05 e or more.", "A Bader charge is not an oxidation state: in a salt it's usually smaller, and in an alloy it also counts how the atoms share the space.", "Our own script averages the atoms' charges, and gives any maximum of the density on a bond between two like atoms of a non-metal or metalloid to those atoms.", "Electrons between the atoms, as in an electride, count as an atom's unless the density has a maximum there.", "The remaining notes are on the crystal's structure and ground state.", "r²SCAN can give a metal moments that are too large, or that the real one lacks, and can choose the wrong order."], "caution": "The crystal's structure or ground state is in some doubt; see the notes after the results.", "structure": {"cell": {"a": 4.086, "b": 17.14, "c": 12.172}, "sites": [["La", "4a", 0, 0.1164, 0], ["La", "4a", 0, 0.1228, 0.3577], ["Ni", "4a", 0, 0.4358, 0.099], ["Sc", "4a", 0, 0.1792, 0.6775], ["Se", "4a", 0, 0.0238, 0.6823], ["Se", "4a", 0, 0.3044, 0.0256], ["Se", "4a", 0, 0.3066, 0.3323], ["Se", "4a", 0, 0.3404, 0.6774], ["Se", "4a", 0, 0.4978, 0.9246]], "relaxed_in": "r²SCAN", "starting_structure": "a calculated one from the Alexandria database"}, "values": {"mean_charges_e": {"La": 1.83, "Ni": 0.31, "Sc": 1.75, "Se": -1.14}, "charges_of_unlike_sites_e": {"Se1": -0.98, "Se2": -1.19, "Se3": -1.25, "Se4": -1.24, "Se5": -1.07}, "mean_basin_volumes_Å3": {"La": 21.3, "Ni": 13.7, "Sc": 11.0, "Se": 29.2}}, "ground_state": {"method": "r²SCAN", "program": "our DFT code", "energy_above_hull_meV_per_atom": 46, "magnetic_order": "antiferromagnetic"}, "notes_on_the_results": {"notes": ["The remaining notes are on the crystal's structure and ground state.", "The ground state's bands, in r²SCAN, touch or overlap only slightly, and that functional can close a real gap."]}, "run_times": {"this_property": ["Our DFT code, r²SCAN single point with Bader charges (36 atoms, 96 k-points, spin-polarised): 12 min on 16 vCPUs (Intel Xeon)."]}}